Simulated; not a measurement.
{"formula": "K2CaCeO4", "space_group": "P2/m", "property": "band gap", "method": {"name": "HSE06, without phonons or spin–orbit coupling, but for the values that name the coupling", "program": "dft", "known_error": "In our three tests on gaps that end in an empty f level, HSE06 without spin–orbit coupling lay 0 to 1.1 eV above the measured optical gap."}, "notes": ["Coordinates of k are in the reciprocal axes of the conventional cell."], "structure": {"cell": {"a": 6.021, "b": 3.567, "c": 6.478, "beta": 107.92}, "sites": [["K", "1a", 0, 0, 0], ["K", "1e", 0.5, 0.5, 0], ["Ca", "1f", 0, 0.5, 0.5], ["Ce", "1g", 0.5, 0, 0.5], ["O", "2m", 0.2505, 0, 0.6863], ["O", "2n", 0.2811, 0.5, 0.309]], "relaxed_in": "r²SCAN", "starting_structure": "a calculated one from the Alexandria database"}, "values": {"band_gap_eV": 4.12, "gap_type": "direct", "valence_top_at": "zone-boundary point k = (0.5, 0.5, −0.5)", "conduction_bottom_at": "zone-boundary point k = (0.5, 0.5, −0.5)", "least_direct_gap_eV": 4.12, "band_gap_with_spin_orbit_eV": 4.04}, "ground_state": {"method": "r²SCAN", "program": "dft", "energy_above_hull_meV_per_atom": 2, "band_gap_eV": 2.44, "magnetic_order": "none"}, "notes_on_the_results": {"notes": ["The conduction bands are as low at the zone-boundary point k = (0.5, 0, −0.5), to within 0.01 eV.", "The gap with spin–orbit coupling is HSE06's, less the 0.08 eV that the coupling takes from the gap in r²SCAN on this structure."]}, "run_times": {"this_property": ["HSE06 single point with band energies (8 atoms, 72 k-points, bands at 4 k-points): 81 s on 16 vCPUs (Intel Xeon).", "r²SCAN+SOC single point with band energies (8 atoms, 72 k-points, with a search for the band edges over many further k-points): 11 s on 16 vCPUs (Intel Xeon).", "Together these used 25 vCPU-minutes.", "Of these, the runs added for a study of the band edges with spin–orbit coupling (methods run: r²SCAN+SOC) used 2.9 vCPU-minutes.", "A calculation may also rest on runs that weren't added for it."]}}